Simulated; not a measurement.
{"formula": "PbO2", "space_group": "Pbcn", "property": "Seebeck coefficient against doping and temperature", "of": {"carriers": "holes"}, "method": {"name": "Boltzmann equation at a constant relaxation time, on HSE06's bands with spin–orbit coupling", "program": "The DFT code and BoltzTraP2 26.3.1", "known_error": "In our tests on five undoped semimetals at 300 K, it had the wrong sign in two, and missed the measured coefficients by 8 to 79 μV/K, while it gave another, Fe₂VAl, a false gap of about 1 eV. In later tests with the DFT code on ScAs and WSi₂, whose bands overlap by over 1 eV, it had the right signs, and missed their small coefficients by up to 7 μV/K. In our tests on 16 doped crystals with gaps under 1 eV in r²SCAN, it missed 66 measured coefficients by 20 μV/K in the median, and nine in ten by under 70. Our tests had bands that were fitted to HSE06's levels at fewer k-points."}, "notes": ["The undoped values hang on the gap, and the coefficient above all on the assumption that electrons and holes have the same relaxation time.", "Each mass is that of one parabolic band with as many holes and the same conductivity or Seebeck coefficient. Those are of the holes alone, and count the undoped crystal's own among them.", "While one sign of carrier conducts, the coefficient depends on how the relaxation time changes with energy, and not on its length. The second set of values has scattering in proportion to the density of states, which in doped crystals missed measurements by more, nearly always falling short, and sometimes had the wrong sign.", "Doping only moves the Fermi level in the static crystal's bands, which is crude at 10²¹ per cm³. Phonon drag and polarons are left out, and whether the crystal can be so doped or so heated isn't calculated."], "caution": "Some of these results are doubtful; see the notes after them.", "structure": {"cell": {"a": 5.044, "b": 5.949, "c": 5.479}, "sites": [["Pb", "4c", 0, 0.179, 0.25], ["O", "8d", 0.2325, 0.0958, 0.5722]], "relaxed_in": "r²SCAN", "starting_structure": "a measured one from the Crystallography Open Database"}, "values": {"net_doping_per_cm3": [1e+18, 1e+19, 1e+20, 1e+21], "seebeck_coefficient_microvolt_per_K": {"300 K": [502, 425, 238, 96], "600 K": [-155, -4, 344, 191], "900 K": [-125, -120, 98, 244]}, "seebeck_coefficient_with_scattering_by_density_of_states_microvolt_per_K": {"300 K": [-465, 210, 154, 13], "600 K": [-162, -227, -289, 38], "900 K": [-99, -113, -195, -248]}, "seebeck_coefficient_by_axis_microvolt_per_K": {"a": {"300 K": [395, 435, 250, 125], "600 K": [-178, -91, 360, 226], "900 K": [-132, -132, 43, 270]}, "b": {"300 K": [573, 423, 233, 77], "600 K": [-93, 155, 330, 157], "900 K": [-103, -85, 190, 212]}, "c": {"300 K": [22, 428, 295, 255], "600 K": [-195, -170, 408, 310], "900 K": [-138, -143, -6, 312]}}, "conductivity_over_relaxation_time_1e18_per_ohm_m_s": {"300 K": [0.026, 0.23, 2.3, 16], "600 K": [0.71, 0.42, 1.3, 10], "900 K": [2.8, 2.4, 1.5, 6.6]}, "conductivity_over_relaxation_time_by_axis_1e18_per_ohm_m_s": {"a": {"300 K": [0.014, 0.11, 1.1, 8.7], "600 K": [0.71, 0.38, 0.76, 6.5], "900 K": [2.9, 2.4, 1.3, 4.8]}, "b": {"300 K": [0.059, 0.56, 5.4, 37], "600 K": [0.7, 0.56, 2.7, 20], "900 K": [2.7, 2.3, 2.0, 12]}, "c": {"300 K": [0.0056, 0.028, 0.24, 2.9], "600 K": [0.71, 0.34, 0.39, 3.8], "900 K": [2.9, 2.4, 1.1, 3.5]}}, "undoped_seebeck_coefficient_microvolt_per_K": {"300 K": -297, "600 K": -160, "900 K": -125}, "undoped_seebeck_coefficient_with_scattering_by_density_of_states_microvolt_per_K": {"300 K": -349, "600 K": -153, "900 K": -98}, "undoped_seebeck_coefficient_by_axis_microvolt_per_K": {"a": {"300 K": -349, "600 K": -177, "900 K": -131}, "b": {"300 K": -159, "600 K": -111, "900 K": -105}, "c": {"300 K": -386, "600 K": -190, "900 K": -138}}, "undoped_conductivity_over_relaxation_time_1e18_per_ohm_m_s": {"300 K": 0.028, "600 K": 0.79, "900 K": 2.9}, "undoped_conductivity_over_relaxation_time_by_axis_1e18_per_ohm_m_s": {"a": {"300 K": 0.028, "600 K": 0.8, "900 K": 2.9}, "b": {"300 K": 0.028, "600 K": 0.77, "900 K": 2.8}, "c": {"300 K": 0.028, "600 K": 0.8, "900 K": 3.0}}, "undoped_carriers_of_each_sign_per_cm3": {"300 K": 1e+17, "600 K": 3.3e+18, "900 K": 1.4e+19}, "fermi_level_below_the_valence_band_top_eV": {"300 K": [-0.11, -0.05, 0.01, 0.11], "600 K": [-0.25, -0.19, -0.08, 0.05], "900 K": [-0.36, -0.33, -0.21, -0.03]}, "conductivity_mass_in_electron_masses": {"300 K": [1.2, 1.2, 1.2, 1.8], "600 K": [2.2, 2.2, 2.3, 2.8], "900 K": [3.9, 3.9, 3.9, 4.3]}, "seebeck_mass_in_electron_masses": {"300 K": [2.8, 2.8, 2.9, 3.4], "600 K": [4.0, 4.0, 4.0, 4.5], "900 K": [4.8, 4.8, 4.8, 5.0]}, "highest_power_factor_over_relaxation_time_1e10_W_per_m_K2_s": {"300 K": 16, "600 K": 37, "900 K": 39}, "doping_at_that_power_factor_per_cm3": {"300 K": 4e+20, "600 K": 1e+21, "900 K": 1e+21}, "seebeck_coefficient_at_that_power_factor_microvolt_per_K": {"300 K": 142, "600 K": 191, "900 K": 244}, "gap_of_these_bands_eV": 0.23}, "ground_state": {"method": "r²SCAN", "program": "dft", "energy_above_hull_meV_per_atom": 0, "magnetic_order": "none"}, "notes_on_the_results": {"notes": ["HSE06's levels were calculated at every k-point. A rough fit to them, from r²SCAN's bands, served only to choose the first of those k-points.", "The bands have a gap of 0.23 eV. HSE06 was made self-consistent on a thin k-mesh, which can widen a narrow gap by about 0.05 eV.", "Within 0.3 eV of their top, the valence bands have maxima at Γ (one valley), at the zone-boundary point k = (0, 0, 0.5) (one valley, 0.07 eV lower), at Γ (one valley, 0.16 eV lower), at a point near k = (0.04, 0.43, 0.19) (2 valleys, 0.18 eV lower) and further off at other points. Here k is in the reciprocal axes of the conventional cell. Valleys with a barrier of under 15 meV between them count as one. Where two bands cross, the interpolation can make the crossing look like a valley.", "The sums count the calculated bands' states within 1.2 eV of the band edges, with BoltzTraP2's limit on the Fermi function's argument (fd._FD_XMAX) set to 60. For the second set, our script finds the mean squared velocity at each energy in bins of 0.005 meV, on up to eight randomly shifted k-meshes.", "BoltzTraP2 interpolated the bands from 178 k-points that symmetry leaves distinct, and misses further points near the edges by about 4 meV. As a check, the sums were repeated with those further points in the interpolation, and on a coarser mesh of the interpolated bands, each time with other random shifts. That changes the given tables of Seebeck coefficients and conductivities by 2% or less, with a coefficient's size taken as at least 86 μV/K and at most 500.", "If the real crystal has a gap, even HSE06 may leave it too narrow or closed, since the structure was relaxed without one, which can move the bonds that set it.", "The undoped crystal's own electrons and holes change the coefficient by 10 μV/K or more up to 10¹⁸ per cm³ at 300 K, up to 10²⁰ at 600 K and up to 10²⁰ at 900 K, and the second set's often at heavier doping and lower temperature too. Those values, of which some even have their sign reversed, hang on the gap, and on giving electrons and holes the same relaxation time.", "The values without an axis are for grains of all orientations side by side. It can conduct under 5% as well along c as it does at best, so the coefficient there is of little use, and a few carriers of the other sign can set it.", "The highest power factor is sought among the dopings of 10¹⁷ to 10²¹ per cm³ that give the coefficient the carriers' own sign, and leave the Fermi level within 0.5 eV of the gap. At 600 and 900 K it is still rising at one of those limits.", "The remaining notes are on the crystal's structure and ground state.", "The ground state's bands, in r²SCAN, touch or overlap only slightly, and that functional can close a real gap."]}, "run_times": {"this_property": ["r²SCAN+SOC single point with band energies, 8 runs (12 atoms, 300 k-points): from 15 s (bands at 40 k-points) to 26 s (bands at 12 k-points) on 16 vCPUs (AMD EPYC), summing to 2.6 min.", "Gaussian-process model of a hybrid's correction to the bands, 5 runs: 2 to 3 s each on 4 vCPUs (AMD EPYC), summing to 11 s.", "HSE06+SOC single point with band energies, 7 runs (12 atoms, 36 k-points, light settings): from 75 s (bands at 12 k-points) to 13 min (bands at 108 k-points) on 16 vCPUs, summing to 34 min.", "BoltzTraP2, band interpolation and Boltzmann transport, 3 runs (12 atoms, 12 bands): from 23 s to 52 s (both of those: 178 irreducible k-points) on 4 vCPUs (AMD EPYC), summing to 1.7 min.", "BoltzTraP2, band interpolation and search for valleys (12 atoms, 12 bands, 178 irreducible k-points): 14 s on 4 vCPUs (AMD EPYC).", "Together these used 9.8 vCPU-hours."]}}